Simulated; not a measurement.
{"property": "how strain changes a hop's barrier", "host": "orthorhombic Si2N2O", "formula": "Si2N2O", "defect": "an interstitial Ni", "symbol": "Ni_i", "method": "Plane-wave PAW DFT, in a supercell of 160 sites with one k-point away from Γ, Gaussian smearing of 0.01 eV and no symmetry, at 0 K and without vibrations, dispersion or spin–orbit coupling. The starts are the lowest form and the highest saddle of the lowest path for long-range travel that a search with elastic bands had found in r²SCAN, without strain and with an older build. r²SCAN relaxed the atoms to 0.005 eV/Å without strain, and to 0.01 at each strain of the series. The saddle, to twice those forces, came from a minimum-mode search that tested its curvature and order once but not its ends, and was mostly followed by relaxations across that mode and our own Newton steps along it. HSE06 and PBEsol each moved the atoms again, without strain. Each method has its own lattice and elastic constants, and its cutoff's middle is 570 eV in r²SCAN, 510 eV in HSE06 and 510 eV in PBEsol. Each relaxed cell was searched for lower electronic states, with an open shell's net spin held. A strained one starts from the unstrained structure and magnetic order, so another form may come lower under strain. Dipoles come from the stress less the perfect supercell's, averaged over the defect's own symmetry. Charged formation energies have Kumagai and Oba's correction, with r²SCAN's static permittivity and its slope in the strain. Their dipoles take the band edge's own slope, in place of the program's estimated offset. A barrier is a plain difference of energies.", "known_error": "This kind missed its check against measurements. The main methods missed five measured migration volumes, all small, by 93% of their mean size on average. Only one was in a host with a gap, germanium, where r²SCAN has the right sign but over twice the size. No saddle's anisotropy was checked. A migration volume can depend on the supercell's size, mostly in oxides and Ge. In r²SCAN a larger supercell changed 13 of 77 migration volumes by over 10% and 0.5 Å³, with a median of 19% among those. Ten of them were among the 32 in oxides, and two among the five in Ge.", "definitions": "Strain and stress are positive in tension. The conventional cell's a lies along x and its b in the plane of x and y, and tensors are listed as xx, yy, zz, yz, xz and xy. The elastic dipole is minus the formation energy's slope in the strain, with the atoms' chemical potentials fixed. The relaxation volume is that energy's slope in the pressure, where 1 Å³ is 6.24 meV/GPa. It's the crystal's change of volume at a fixed number of sites. An atom's listed neighbours are only its nearest, and may leave out bonds that are over about a tenth longer. A charged defect's values depend on where its electrons go, and have the Fermi level tied to the valence band's top unless they name the conduction band. Where a strain splits either edge, dipoles and slopes take its mean. The barrier is the saddle's energy over the lowest form's, which needn't lie beside it, and leaves out the defect's formation. The migration dipole is the saddle's less the mean over the lowest form's orientations, and a positive migration volume means that pressure raises the barrier. Under biaxial strain the crystal is a film on the named plane with a free face, and under uniaxial stress a bar along the named direction with free sides, both by linear elasticity.", "notes": ["Another saddle on the path lay within 0.15 eV of this one, and could become the highest under strain.", "Another form lay within 0.15 eV of the lowest, and could fall below it under strain.", "This charge needn't be the stable one at a given Fermi level.", "Without strain, one such path runs only along one line, or any equivalent one, and the search found none as low that spreads further.", "All the methods share a supercell and k-point that needn't have the host's symmetry. Where an unpaired electron has nearly equal orbitals to choose from, that can pick one or turn the dipole.", "At a biaxial strain of -2% in r²SCAN, the lowest form may have changed its form, as an atom moved 0.82 Å and its energy is 40 meV lower than the stresses account for.", "At a biaxial strain of -2% in r²SCAN, the saddle may have changed its form, as an atom moved 0.33 Å and its energy is 37 meV lower than the stresses account for.", "At some strains the program doubted the state or energy of the saddle (changed_orbitals)."], "host_crystal": {"space_group": "Cmc2_1", "a_b_c_Å": {"r²SCAN": [8.885, 5.501, 4.856], "HSE06": [8.887, 5.506, 4.857], "PBEsol": [8.92, 5.517, 4.864]}, "volume_per_atom_Å3": {"r²SCAN": 11.87, "HSE06": 11.88, "PBEsol": 11.97}, "bulk_modulus_GPa": {"r²SCAN": 134, "HSE06": 143, "PBEsol": 123}, "elastic_constants_in_r²SCAN_GPa": {"C11": 322, "C12": 78, "C13": 51, "C22": 245, "C23": 31, "C33": 338, "C44": 144, "C55": 64, "C66": 79}, "band_gap_eV": {"r²SCAN": 5.63, "HSE06": 6.59, "PBEsol": 4.95}, "gap_under_pressure_meV_per_GPa": {"r²SCAN": 66.4, "HSE06": 57.8, "PBEsol": 64.8}}, "lowest_form": {"charge": 1, "net_spin_μB": 1, "structure_in_r²SCAN": {"point_group_within_0.04_Å": "1", "in_words": "One Ni lies between the sites, with 1 O at 2.04 Å, 2 N at 2.10 to 2.21 Å and 1 Si at 2.51 Å. The largest moments, in μB, are 0.90 on Ni.", "nearest_atoms_Å": ["Ni 0.00 0.00 0.00", "O 0.51 -1.95 0.29", "N -1.36 1.59 -0.20", "N -1.92 -1.08 -0.22", "Si -2.41 0.40 0.58"]}, "Bader_charges_and_volumes_in_r²SCAN": "Ni +0.68 e and 13.9 Å³; the perfect host's N -2.41 e and 17.5 Å³; the perfect host's O -1.70 e and 17.9 Å³; the perfect host's Si +3.26 e and 3.0 Å³", "elastic_dipole_eV": {"r²SCAN": [-5.3, -3.7, -1.8, -1.3, -0.7, -0.2], "HSE06": [-4.6, -2.7, -1.8, -1.3, -0.6, -0.4], "PBEsol": [-5.5, -4.9, -1.9, -1.0, -0.8, 0.3]}, "relaxation_volume_Å3": {"r²SCAN": -4.2, "HSE06": -3.2, "PBEsol": -5.3}, "relaxation_volume_with_the_Fermi_level_at_the_conduction_band_Å3": {"r²SCAN": 6.5, "HSE06": 6.1, "PBEsol": 5.1}}, "saddle": {"charge": 1, "net_spin_μB": 1, "structure_in_r²SCAN": {"point_group_within_0.04_Å": "1", "in_words": "One Ni lies between the sites, with 1 O at 1.98 Å, 1 O at 2.15 Å and 1 N at 2.19 Å. The largest moments, in μB, are 0.91 on Ni.", "nearest_atoms_Å": ["Ni 0.00 0.00 0.00", "O 0.34 -1.80 0.73", "O 0.30 1.37 -1.63", "N -2.02 -0.82 0.17"]}, "Bader_charges_and_volumes_in_r²SCAN": "Ni +0.69 e and 14.6 Å³", "elastic_dipole_eV": {"r²SCAN": [-3.9, 2.0, 1.4, -1.3, 0.2, -0.5], "HSE06": [-3.6, 2.2, 1.2, -1.4, 0.1, -0.6], "PBEsol": [-4.4, 1.0, 1.2, -0.7, 0.2, -0.2]}, "relaxation_volume_Å3": {"r²SCAN": 0.3, "HSE06": 0.4, "PBEsol": -0.5}, "relaxation_volume_with_the_Fermi_level_at_the_conduction_band_Å3": {"r²SCAN": 11.0, "HSE06": 9.7, "PBEsol": 9.9}}, "hop": {"largest_moves_between_its_ends": "Ni by (0.5, -0.5, -0.8) Å", "barrier_eV": {"r²SCAN": 0.19, "HSE06": 0.14, "PBEsol": 0.25}, "migration_dipole_eV": {"r²SCAN": [1.4, 5.7, 3.2, -1.3, 0.2, -0.5], "HSE06": [1.1, 4.8, 3.0, -1.4, 0.1, -0.6], "PBEsol": [1.1, 5.9, 3.1, -0.7, 0.2, -0.2]}, "migration_volume_Å3": {"r²SCAN": 4.5, "HSE06": 3.6, "PBEsol": 4.8}, "slopes_of_the_barrier": {"meV_per_%_of_biaxial_strain": {"(0 0 1)": {"r²SCAN": -63, "HSE06": -50, "PBEsol": -62}}, "meV_per_%_of_strain_under_uniaxial_stress": {"[1 0 0]": {"r²SCAN": 7, "HSE06": 9, "PBEsol": 11}}}, "classical_rates_with_an_assumed_prefactor_of_1e13_per_s": {"at_400_°C": "A method's barrier is under 3 kT, so such a rate doesn't apply."}}, "agreement_of_the_methods": "Each of the defect's volumes and slopes has 3 methods. Of the 6 that aren't close to zero, they agree on every sign, and their range is a median 23% of the largest size.", "series_in_r²SCAN": {"hydrostatic_pressure": {"volume_change_%": [-1.5, 0.0, 1.5], "pressure_GPa": [1.95, 0.0, -2.08], "lowest_form": {"mean_distance_from_Ni_to_its_1_nearest_O_Å": [2.028, 2.041, 2.056]}, "saddle": {"mean_distance_from_Ni_to_its_2_nearest_O_Å": [2.039, 2.064, 2.089]}, "barrier_eV": [0.25, 0.187, 0.137]}, "biaxial_strain_on_(0 0 1)": {"strain_%": [-2.0, -1.0, 0.0, 1.0, 2.0], "stress_GPa": [-6.44, -3.37, 0.0, 3.68, 7.53], "volume_change_per_unit_strain": 1.76, "lowest_form": {"mean_distance_from_Ni_to_its_1_nearest_O_Å": [2.24, 2.025, 2.041, 2.061, 2.082]}, "saddle": {"mean_distance_from_Ni_to_its_2_nearest_O_Å": [1.972, 2.034, 2.064, 2.093, 2.122]}, "barrier_eV": [0.373, 0.261, 0.187, 0.135, 0.1]}, "uniaxial_stress_along_[1 0 0]": {"strain_%": [-1.0, 0.0, 1.0], "stress_GPa": [-2.91, 0.0, 2.94], "volume_change_per_unit_strain": 0.57, "lowest_form": {"mean_distance_from_Ni_to_its_1_nearest_O_Å": [2.042, 2.041, 2.04]}, "saddle": {"mean_distance_from_Ni_to_its_2_nearest_O_Å": [2.066, 2.064, 2.061]}, "barrier_eV": [0.182, 0.187, 0.196]}}, "run_times": ["r²SCAN relaxation and search for lower states of the perfect supercell, in the DFT code (160 atoms): 101 s on 8 vCPUs (AMD EPYC).", "r²SCAN relaxation and search for lower states, in the DFT code, 2 runs (161 atoms): 298 to 329 s each on 8 vCPUs (AMD EPYC 9755).", "r²SCAN relaxations and searches for lower states under strain of the perfect supercell, in the DFT code, 3 runs (160 atoms): 156 to 574 s each on 8 vCPUs (AMD EPYC).", "r²SCAN relaxations and searches for lower states under strain, in the DFT code (161 atoms): 2,902 s on 8 vCPUs (AMD EPYC 9755).", "r²SCAN saddle search and search for lower states, in the DFT code (161 atoms): 3,773 s on 8 vCPUs (AMD EPYC 9755).", "r²SCAN saddle searches and searches for lower states under strain, in the DFT code (161 atoms): 4,457 s on 8 vCPUs (AMD EPYC 9755).", "HSE06 relaxation and search for lower states of the perfect supercell, in the DFT code (160 atoms): 24 s on one H200.", "HSE06 relaxation and search for lower states, in the DFT code (161 atoms): 36 s on one H100.", "HSE06 saddle search and search for lower states, in the DFT code (161 atoms): 41 s on one H100.", "PBEsol relaxation and search for lower states of the perfect supercell, in the DFT code (160 atoms): 53 s on 8 vCPUs (AMD EPYC).", "PBEsol relaxation and search for lower states, in the DFT code (161 atoms): 134 s on 8 vCPUs (AMD EPYC 9755).", "PBEsol saddle search and search for lower states, in the DFT code (161 atoms): 437 s on 8 vCPUs (AMD EPYC 9755)."]}